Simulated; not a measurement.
{"material": "amorphous Sn₆₃Zn₃₇ oxide", "family": "amorphous oxide semiconductors", "design": {"base": "Sn", "second": "Zn", "second_percent": 37, "third": null, "third_percent": 0, "fourth": null, "fourth_percent": 0}, "nominal_atomic_percent": {"O": 61.98, "Sn": 23.95, "Zn": 14.07}, "method": "One cell of this glass, which learned potentials quenched from the melt and DFT then relaxed. One cell's values scatter about the glass's. Springs kept the hot anions from pairing. So fast a quench leaves more disorder than a real glass has, and the composition may really crystallise or unmix. VASP then calculated the cells in r²SCAN+rVV10 at one k-point, without spin. A cell counts as relaxed if no force is over 0.15 eV/Å. A learned potential proposes how the ions follow a strain or a field, and directions in which it slides are pinned. That can leave one cell's modulus a fifth too high. The moduli are Voigt's averages, an upper bound. Neighbours are counted within 1.32 times the cation's usual distance to its three nearest anions, and their means are over the cations. The mean bond length averages each kind of bond's median. The formation energy is from the elements' crystals and molecules, whose runs had their own cutoff and k-meshes, with no correction. The electrons' responses are plain r²SCAN's. The spectrum is of independent electrons on a finer mesh, with the empty bands raised by HSE06's shift. Tauc's line is fitted where α is 30,000 to 200,000 per cm, and no gap is given where it ends well below the cells' lowest transitions. The index is at 633 nm, from ε∞ in a finite field, with that spectrum's dispersion.", "check_against_measurements": {"summary": "Against measurements on dense films and bulk glasses of oxides and oxynitrides, this method's mean error, and its root-mean-square error in a change, were: density 1% low and 5% (45 cases); Young's modulus 18% low and 21% (29 cases); index 1% high and 3% (34 cases); dielectric constant κ 3% low and 37% (76 cases); Tauc gap 13% low and 23% (31 cases, and 1 with no value). Over amorphous materials of all sorts, they were 1% high and 2% for 50 bond lengths, and 1% high and 13% for 53 coordination numbers. No formation energy or thermal conductivity was compared.", "properties": {"density": {"bar": "met", "least_change_taken_as_resolved": "12%"}, "Young's modulus": {"bar": "missed, with an error in a change of 21% (23% among films), against a bar of 11% and 64% for predicting no change", "least_change_taken_as_resolved": "26%"}, "refractive index": {"bar": "missed, with an error in a change of 4.1% among films, against a bar of 3.5% and 19% for predicting no change", "least_change_taken_as_resolved": "7%"}, "dielectric constant κ": {"bar": "missed, with an error in a change of 37% (45% among films), against a bar of 15% and 90% for predicting no change", "least_change_taken_as_resolved": "57%"}, "mean bond length": {"bar": "missed, with an error in a change of 2.7% among films, against a bar of 2% and 22% for predicting no change", "least_change_taken_as_resolved": "4%"}, "mean coordination number": {"bar": "missed, with an error in a change of 13% (15% among films), against a bar of 10% and 69% for predicting no change", "least_change_taken_as_resolved": "17%"}}}, "atoms_in_the_cell": {"O": 62, "Sn": 24, "Zn": 14}, "density_g_per_cm3": 6.178, "youngs_modulus_gpa": 114.86, "mean_coordination": 5.211, "mean_bond_length_angstrom": 2.046, "formation_energy_ev_per_atom": -1.691, "bulk_modulus_gpa": 103.502, "shear_modulus_gpa": 43.672, "failures": [], "structure_from_the_learned_potential": {"cubic_cell_side_angstrom": 10.876, "positions_angstrom": {"O": [[4.066, 5.186, 3.57], [9.115, 5.595, 2.91], [5.497, 1.368, 5.192], [5.329, 9.584, 4.194], [1.953, 8.409, 6.02], [4.456, 6.593, 0.879], [9.092, 7.953, 6.108], [10.597, 2.098, 0.908], [0.072, 10.073, 10.673], [0.191, 7.742, 3.714], [8.361, 9.295, 9.295], [8.259, 8.19, 3.487], [2.799, 10.591, 4.518], [3.404, 2.179, 3.024], [4.634, 7.109, 5.992], [6.708, 5.641, 3.827], [7.904, 2.665, 3.102], [4.482, 4.114, 10.482], [3.442, 7.134, 8.522], [6.957, 3.367, 6.082], [6.104, 0.622, 2.688], [9.315, 4.979, 5.493], [5.274, 9.716, 9.361], [0.726, 6.539, 7.084], [5.38, 4.346, 8.036], [8.288, 10.841, 1.739], [6.018, 8.617, 1.569], [4.131, 3.832, 5.723], [1.124, 0.11, 2.061], [8.158, 3.212, 0.636], [1.291, 4.93, 4.925], [9.504, 2.058, 5.456], [8.624, 0.913, 10.012], [10.394, 4.596, 10.29], [2.304, 4.136, 1.887], [0.87, 7.085, 9.544], [6.702, 8.846, 7.023], [2.109, 8.498, 0.881], [5.818, 3.558, 1.894], [6.232, 0.953, 7.644], [5.988, 1.294, 10.6], [1.542, 2.384, 6.167], [9.034, 6.121, 8.504], [2.04, 4.251, 8.709], [0.943, 2.598, 3.716], [6.444, 7.089, 9.099], [3.699, 1.845, 8.267], [4.27, 9.683, 6.843], [8.819, 0.113, 7.335], [7.835, 10.664, 4.784], [9.464, 7.555, 0.593], [0.001, 10.449, 4.557], [7.143, 6.069, 6.405], [2.351, 9.861, 9.159], [0.025, 9.426, 7.613], [10.296, 3.877, 7.52], [0.109, 1.633, 8.987], [2.564, 1.52, 0.13], [3.001, 8.01, 3.44], [7.956, 3.514, 8.922], [3.785, 10.354, 1.665], [7.224, 5.593, 0.433]], "Sn": [[7.126, 1.679, 1.364], [0.387, 5.344, 8.608], [2.118, 10.417, 0.273], [4.204, 4.717, 1.53], [2.698, 3.779, 4.143], [4.308, 0.488, 3.477], [7.582, 4.547, 2.212], [3.962, 8.325, 1.751], [8.088, 7.776, 7.95], [5.192, 2.593, 7.01], [3.676, 8.737, 5.158], [1.514, 2.237, 1.773], [10.813, 3.531, 5.511], [8.37, 6.558, 4.672], [7.637, 1.851, 4.876], [5.361, 5.402, 5.287], [7.086, 9.679, 2.961], [9.579, 9.916, 5.871], [8.307, 4.516, 7.238], [10.058, 10.681, 8.935], [6.943, 0.002, 9.248], [9.609, 2.76, 10.08], [5.072, 8.114, 7.991], [1.632, 8.16, 8.009]], "Zn": [[1.229, 9.349, 3.392], [1.698, 2.43, 8.121], [4.23, 2.184, 10.231], [6.357, 7.318, 0.182], [10.121, 0.21, 1.358], [9.851, 7.352, 2.379], [6.117, 10.459, 6.094], [6.419, 4.331, 9.856], [3.719, 5.139, 8.808], [1.264, 0.918, 4.976], [0.335, 8.061, 0.165], [0.941, 6.845, 5.198], [3.839, 10.802, 8.383], [9.026, 5.945, 10.591]]}}, "structure_relaxed_by_dft": {"cubic_cell_side_angstrom": 10.853, "positions_angstrom": {"O": [[4.075, 5.188, 3.561], [9.12, 5.571, 2.891], [5.476, 1.367, 5.18], [5.323, 9.553, 4.184], [1.954, 8.382, 6.003], [4.449, 6.585, 0.868], [9.082, 7.938, 6.091], [10.562, 2.098, 0.91], [0.068, 10.057, 10.658], [0.171, 7.717, 3.705], [8.343, 9.263, 9.27], [8.227, 8.157, 3.473], [2.802, 10.572, 4.516], [3.391, 2.184, 3.008], [4.644, 7.091, 5.976], [6.714, 5.618, 3.828], [7.897, 2.655, 3.098], [4.477, 4.118, 10.453], [3.426, 7.116, 8.5], [6.941, 3.363, 6.064], [6.089, 0.627, 2.684], [9.307, 4.946, 5.466], [5.261, 9.669, 9.355], [0.693, 6.531, 7.072], [5.364, 4.353, 7.992], [8.263, 10.808, 1.728], [6.002, 8.611, 1.564], [4.123, 3.813, 5.7], [1.128, 0.125, 2.064], [8.145, 3.205, 0.636], [1.307, 4.92, 4.939], [9.484, 2.044, 5.456], [8.592, 0.908, 9.995], [10.371, 4.584, 10.28], [2.291, 4.151, 1.875], [0.877, 7.072, 9.537], [6.692, 8.826, 7.011], [2.096, 8.485, 0.887], [5.803, 3.541, 1.903], [6.217, 0.944, 7.63], [5.96, 1.273, 10.58], [1.548, 2.362, 6.165], [9.026, 6.095, 8.492], [2.03, 4.243, 8.703], [0.932, 2.604, 3.71], [6.432, 7.046, 9.076], [3.691, 1.843, 8.253], [4.262, 9.66, 6.835], [8.795, 0.125, 7.32], [7.822, 10.638, 4.766], [9.398, 7.571, 0.57], [10.847, 10.431, 4.528], [7.15, 6.059, 6.404], [2.348, 9.833, 9.149], [0.033, 9.423, 7.593], [10.285, 3.856, 7.507], [0.106, 1.621, 8.974], [2.554, 1.535, 0.127], [2.993, 7.992, 3.43], [7.928, 3.505, 8.905], [3.781, 10.34, 1.652], [7.202, 5.586, 0.446]], "Sn": [[7.104, 1.676, 1.353], [0.381, 5.339, 8.6], [2.106, 10.408, 0.273], [4.2, 4.712, 1.523], [2.703, 3.785, 4.128], [4.297, 0.497, 3.465], [7.576, 4.528, 2.207], [3.948, 8.311, 1.739], [8.074, 7.742, 7.925], [5.175, 2.581, 6.994], [3.676, 8.717, 5.144], [1.498, 2.254, 1.764], [10.808, 3.507, 5.502], [8.385, 6.537, 4.656], [7.621, 1.844, 4.865], [5.369, 5.378, 5.289], [7.071, 9.658, 2.957], [9.565, 9.901, 5.86], [8.304, 4.49, 7.219], [10.026, 10.654, 8.925], [6.918, 10.838, 9.232], [9.582, 2.753, 10.056], [5.062, 8.087, 7.974], [1.623, 8.146, 7.99]], "Zn": [[1.222, 9.318, 3.379], [1.697, 2.42, 8.12], [4.222, 2.193, 10.21], [6.351, 7.314, 0.183], [10.095, 0.211, 1.379], [9.831, 7.337, 2.346], [6.105, 10.429, 6.074], [6.394, 4.385, 9.808], [3.703, 5.14, 8.787], [1.272, 0.906, 4.962], [0.317, 8.047, 0.175], [0.94, 6.823, 5.184], [3.827, 10.781, 8.371], [9.002, 5.929, 10.577]]}}, "run_times": ["melt and quench on the learned potential PET-MAD-S 1.6 (with VASP's single points, to correct its pressure), 5 runs (100 atoms): 2,055 to 3,223 s each on 16 vCPUs (AMD EPYC, Intel Xeon).", "r²SCAN+rVV10 relaxation in VASP, 6 runs (100 atoms): 646 to 2,107 s each on 16 vCPUs (AMD EPYC, Intel Xeon).", "r²SCAN response to a field in VASP, 4 runs (100 atoms): 1,636 to 3,310 s each on 16 vCPUs (AMD EPYC, Intel Xeon).", "r²SCAN+rVV10 force constants in VASP, 4 runs (100 atoms): 1,660 to 2,099 s each on 16 vCPUs (AMD EPYC, Intel Xeon).", "r²SCAN+rVV10 elastic constants in VASP, 6 runs (100 atoms): 2,138 to 3,453 s each on 16 vCPUs (AMD EPYC, Intel Xeon).", "HSE06 levels in VASP, 4 runs (100 atoms): 253 to 356 s each on 16 vCPUs (AMD EPYC, Intel Xeon).", "r²SCAN optical spectrum in VASP, 4 runs (100 atoms): 1,329 to 2,197 s each on 16 vCPUs (AMD EPYC, Intel Xeon).", "melt and quench on the learned potential PET-MAD-S 1.6 (100 atoms): 3,950 s on 16 vCPUs (AMD EPYC)."]}